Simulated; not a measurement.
{"formula": "Sr2ScCrAsO3", "space_group": "P4/nmm", "property": "Raman spectrum", "method": {"name": "harmonic modes at Γ, from force constants by displacements in r²SCAN", "program": "The DFT code, with our own scripts for the modes and their symmetries", "known_error": "In our tests on 8 metals, half of 23 measured Raman lines were met within 2.1%, but three were 13 to 15% off."}, "notes": ["Only a few kinds of bond are examined in naming a mode's motion, so it may also stretch others.", "The lines' areas aren't calculated.", "Scattering by magnons is left out.", "The k-points can move a metal's low modes far: in our tests a denser mesh raised one by half in one metal, and made a large imaginary one real in another.", "The remaining notes are on the crystal's structure and ground state.", "Without a U, r²SCAN can turn an insulating oxide or halide with moments into a metal.", "r²SCAN can give a metal moments that are too large, or that the real one lacks, and can choose the wrong order."], "caution": "Some of these results are doubtful; see the notes after them.", "structure": {"origin_choice": 2, "cell": {"a": 4.063, "c": 16.152}, "sites": [["Sr", "2c", 0.25, 0.25, 0.1967], ["Sr", "2c", 0.25, 0.25, 0.4162], ["Sc", "2c", 0.25, 0.25, 0.6873], ["Cr", "2a", 0.75, 0.25, 0], ["As", "2c", 0.25, 0.25, 0.9049], ["O", "2c", 0.25, 0.25, 0.565], ["O", "4f", 0.75, 0.25, 0.2927]], "relaxed_in": "r²SCAN", "starting_structure": "a calculated one from the Open Quantum Materials Database"}, "values": {"lines_allowed_by_symmetry": 16, "strongest_line_cm-1": null, "strongest_line_percent_of_area": null, "strongest_line_efficiency_1e-9_per_cm_per_sr": null, "total_efficiency_1e-9_per_cm_per_sr": null, "lines": [{"frequency_cm-1": 59, "symmetry": "Eg", "kinetic_energy_and_motion": "Sr 78%"}, {"frequency_cm-1": 78, "symmetry": "Eg", "kinetic_energy_and_motion": "Sr 68%, O 20%"}, {"frequency_cm-1": 112, "symmetry": "A1g", "kinetic_energy_and_motion": "Sr 60%"}, {"frequency_cm-1": 121, "symmetry": "Eg", "kinetic_energy_and_motion": "As 62%, Cr 27%"}, {"frequency_cm-1": 165, "symmetry": "Eg", "kinetic_energy_and_motion": "O 46%, Sr 36%, Sc 17%"}, {"frequency_cm-1": 176, "symmetry": "A1g", "kinetic_energy_and_motion": "As 75%"}, {"frequency_cm-1": 182, "symmetry": "A1g", "kinetic_energy_and_motion": "Sr 83%"}, {"frequency_cm-1": 221, "symmetry": "B1g", "kinetic_energy_and_motion": "Cr 100%"}, {"frequency_cm-1": 224, "symmetry": "A1g", "kinetic_energy_and_motion": "Sr 49%, Sc 35%"}, {"frequency_cm-1": 236, "symmetry": "B1g", "kinetic_energy_and_motion": "O 100%"}, {"frequency_cm-1": 237, "symmetry": "Eg", "kinetic_energy_and_motion": "O 74%"}, {"frequency_cm-1": 245, "symmetry": "Eg", "kinetic_energy_and_motion": "Cr 70%, As 29%"}, {"frequency_cm-1": 322, "symmetry": "Eg", "kinetic_energy_and_motion": "O 58%, Sc 40%"}, {"frequency_cm-1": 447, "symmetry": "A1g", "kinetic_energy_and_motion": "O 86%"}, {"frequency_cm-1": 545, "symmetry": "Eg", "kinetic_energy_and_motion": "O 90%; stretches Sc–O"}, {"frequency_cm-1": 654, "symmetry": "A1g", "kinetic_energy_and_motion": "O 79%, Sc 21%; stretches Sc–O"}], "optical_modes_by_where_symmetry_allows_them": {"Raman": "6A1g + 2B1g + 8Eg", "infrared": "6A2u + 7Eu", "neither Raman nor infrared": "B2u"}}, "ground_state": {"method": "r²SCAN", "program": "dft", "energy_above_hull_meV_per_atom": 0, "magnetic_order": "antiferromagnetic"}, "notes_on_the_results": {"notes": ["In r²SCAN the crystal has no gap, so any laser would be in resonance.", "Its harmonic spectrum, by frozen waves, has a mode of 54i cm⁻¹ at M, so the crystal may distort at 0 K, and all of this is for the undistorted structure. r²SCAN can invent an imaginary mode in a magnetic metal: in our test it gave a stable ferromagnet (hcp Co) a large one, in two programs."]}, "run_times": {"this_property": ["r²SCAN finite-difference Γ-point phonons with their ground state (16 atoms, 324 k-points, spin-polarised): 26 min on 16 vCPUs (AMD EPYC)."]}}